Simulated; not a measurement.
{"formula": "SrBiSe3", "space_group": "P2_12_12_1", "property": "band gap", "method": {"name": "HSE06, without phonons or spin–orbit coupling", "program": "dft", "known_error": "In our tests on 56 compounds of Tl, Pb or Bi, HSE06 without spin–orbit coupling missed the measured gap by 0.5 eV on average, and was usually too wide."}, "notes": ["Spin–orbit coupling, which is left out, may narrow or close this gap.", "In our tests on 266 insulators with bismuth, it took 0.45 eV off the gap in the median, and up to 1.7.", "The remaining notes are on the crystal's structure and ground state.", "The ground state's band edges weren't searched for again with spin–orbit coupling, so its gap with that may be too wide. The ground state's two gaps alone don't show whether spin–orbit coupling has inverted the bands."], "structure": {"cell": {"a": 4.228, "b": 15.819, "c": 33.517}, "sites": [["Sr", "4a", 0.1975, 0.0332, 0.0768], ["Sr", "4a", 0.2292, 0.9609, 0.2073], ["Sr", "4a", 0.226, 0.1182, 0.9533], ["Sr", "4a", 0.2403, 0.1866, 0.8266], ["Bi", "4a", 0.228, 0.7997, 0.7722], ["Bi", "4a", 0.2265, 0.7007, 0.8903], ["Bi", "4a", 0.2264, 0.5533, 0.1393], ["Bi", "4a", 0.2271, 0.6296, 0.0153], ["Se", "4a", 0.0989, 0.3061, 0.9079], ["Se", "4a", 0.2019, 0.6368, 0.2763], ["Se", "4a", 0.2056, 0.7576, 0.166], ["Se", "4a", 0.2059, 0.8324, 0.0485], ["Se", "4a", 0.2141, 0.5395, 0.8631], ["Se", "4a", 0.2134, 0.4683, 0.9916], ["Se", "4a", 0.2156, 0.8984, 0.9281], ["Se", "4a", 0.2254, 0.3932, 0.1146], ["Se", "4a", 0.2243, 0.9795, 0.8083], ["Se", "4a", 0.2373, 0.167, 0.1474], ["Se", "4a", 0.2426, 0.639, 0.7405], ["Se", "4a", 0.2551, 0.7724, 0.5364]], "relaxed_in": "r²SCAN+rVV10", "starting_structure": "a calculated one from the Materials Project"}, "values": {"band_gap_eV": 0.94, "gap_type": "direct", "valence_top_at": "Γ", "conduction_bottom_at": "Γ", "least_direct_gap_eV": 0.94, "band_gap_with_spin_orbit_eV": null}, "ground_state": {"method": "r²SCAN+rVV10", "program": "dft", "energy_above_hull_meV_per_atom": 0, "band_gap_eV": 0.7, "band_gap_with_spin_orbit_eV": 0.4, "magnetic_order": "none"}, "notes_on_the_results": {"notes": ["HSE06 with spin–orbit coupling gave no result. The run with spin–orbit coupling didn't finish."]}, "run_times": {"this_property": ["HSE06 single point with band energies, 2 runs (80 atoms): 11 min (4 k-points, bands at 2 k-points) and 12 min (6 k-points, bands at 1 k-point) on 32 vCPUs (Intel Xeon).", "HSE06+SOC single point with band energies, out of memory (80 atoms, 6 k-points, bands at 1 k-point): 2.3 min on 32 vCPUs (Intel Xeon).", "Together these used 13 vCPU-hours."]}}